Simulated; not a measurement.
{"formula": "Cu5Ag2", "space_group": "I4/mmm", "property": "plasma frequency and Fermi velocity", "method": {"name": "r²SCAN", "program": "The DFT code and BoltzTraP2 26.3.1", "known_error": "In our tests on 28 metals, its plasma frequencies missed the measured ones by 13% in the median and were mostly too high, most of all in the magnets Fe and FeSn, at 1.7 and 2.6 times the measured."}, "notes": ["BoltzTraP2 interpolated the bands from 10229 irreducible k-points. The sums over the Fermi surface are at 300 K, without spin–orbit coupling. The plasma frequency is Drude's, unscreened. All electrons are taken to have one mean free path λ, which isn't calculated. Correlations that make electrons heavier are left out."], "structure": {"cell": {"a": 2.804, "c": 23.411}, "sites": [["Cu", "2a", 0, 0, 0], ["Cu", "4e", 0, 0, 0.1254], ["Cu", "4e", 0, 0, 0.4373], ["Ag", "4e", 0, 0, 0.2962]], "relaxed_in": "r²SCAN", "starting_structure": "a calculated one from the Open Quantum Materials Database"}, "values": {"plasma_frequency_eV": 8.58, "rms_fermi_velocity_1e5_m_per_s": 11.4, "resistivity_times_mean_free_path_1e-16_ohm_m2": 7.76, "lowest_plasma_frequency_eV": 8.1, "highest_plasma_frequency_eV": 8.81, "resistivity_times_mean_free_path_along_best_axis_1e-16_ohm_m2": 7.2, "resistivity_times_mean_free_path_along_worst_axis_1e-16_ohm_m2": 9.17}, "ground_state": {"method": "r²SCAN", "program": "dft", "energy_above_hull_meV_per_atom": 59, "magnetic_order": "none"}, "notes_on_the_results": {"notes": ["The plasma frequency is 8.81 eV in the ab plane and 8.10 along c, with a root mean square of 8.58. On their own k-mesh, these sums have 0.28 states per eV and atom at the Fermi level.", "The resistivity times λ is 7.20 × 10⁻¹⁶ Ω m² in the ab plane and 9.17 along c, with a harmonic mean of 7.76."]}, "run_times": {"this_property": ["r²SCAN single point with band energies, 7 runs (7 atoms, 484 k-points): from 12 s (bands at 92 k-points) to 31 s (bands at 320 k-points) on 4 vCPUs (AMD EPYC), summing to 2.8 min.", "r²SCAN single point with band energies, 17 runs (7 atoms, 484 k-points): from 10 s (bands at 1,023 k-points) to 20 s (bands at 913 k-points) on 16 vCPUs (AMD EPYC), summing to 4.0 min.", "BoltzTraP2, band interpolation and Boltzmann transport, 4 runs (7 atoms, 7 bands): from 13 s (210 irreducible k-points) to 28 s (1,386 irreducible k-points) on 4 vCPUs (AMD EPYC), summing to 80 s.", "BoltzTraP2, band interpolation and Boltzmann transport, 2 runs (7 atoms, 7 bands): 71 s (3,653 irreducible k-points) and 12 min (10,229 irreducible k-points) on 32 vCPUs (AMD EPYC).", "Together these used 8.7 vCPU-hours."]}}